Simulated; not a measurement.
{"formula": "Cr2SiO4", "space_group": "Fddd", "property": "the elastic constants, and the bulk, shear and Young's moduli", "method": {"name": "small strains, starting from the crystal as relaxed in revTPSS", "program": "VASP 6.6.1", "run_in": "revTPSS", "as_run": ["VASP strained the relaxed crystal, in revTPSS."], "by_quantity": ["bulk modulus: revTPSS, Hill's mean"], "in_general": "The cell is strained slightly along each independent direction, its atoms are relaxed, and the elastic constants are read from the stresses, in the ground state's own method and magnetic order. The moduli are Hill's means for a dense polycrystal at 0 K. They say how a perfect crystal gives at first, and nothing of when it yields or breaks. Our DFT code, VASP or ABINIT gives the forces and stresses, and our own scripts fit the constants to them. Outside our DFT code they also relax the atoms, and they correct VASP's stress for its cutoff."}, "notes": ["VASP strained the relaxed crystal, in revTPSS."], "caution": "Some of these results are doubtful; see the notes after them.", "values": {"bulk_modulus_in_GPa": 117, "shear_modulus_in_GPa": 65, "Young's_modulus_in_GPa": 164}, "structure": {"origin_choice": 2, "cell": {"a": 5.701, "b": 9.528, "c": 11.121}, "sites": [["Cr", "16f", 0.125, 0.4945, 0.125], ["Si", "8a", 0.125, 0.125, 0.125], ["O", "32h", 0.0448, 0.2677, 0.451]], "relaxed_in": "revTPSS", "starting_structure": "a measured one from the Crystallography Open Database"}, "notes_on_the_results": {"notes": ["Elastic constants in GPa (atoms relaxed under strains of about 1%, x along a and y in the plane of a and b): C₁₁ = 300, C₁₂ = 46.7, C₁₃ = 153, C₂₂ = 101, C₂₃ = 56.4, C₃₃ = 380, C₄₄ = 40.0, C₅₅ = 85.2, C₆₆ = 54.3.", "A polycrystal, by Hill's mean: bulk modulus 117 GPa, shear modulus 64.7 GPa, Young's modulus 164 GPa, Poisson's ratio 0.27. The crystal is so anisotropic that the mean is only a rough guide, since Reuss's and Voigt's bounds put the bulk modulus between 90.5 and 144 GPa."]}, "run_times": {"this_calculation": ["The learned potential PET-OMat, finite-difference Hessian to precondition DFT's relaxation, 7 runs (14 atoms): 10 to 12 s each on 4 vCPUs (AMD EPYC), summing to 79 s.", "VASP, revTPSS relaxation in a fixed cell for the elastic constants, 7 runs (14 atoms, 135 k-points, spin-polarised): from 19 min to 1.9 h (both of those: 6 steps) on 16 vCPUs, summing to 7.7 h.", "Together these used 123 vCPU-hours."]}}